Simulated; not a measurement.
{"formula": "AgPbCl3", "space_group": "Cm", "property": "Bader charges", "method": {"name": "r²SCAN+rVV10, with Bader's analysis of the density", "program": "our DFT code", "known_error": "In our tests on over 100 crystals, our DFT code's and VASP's mean charges of an element differed by 0.01 e in the median, and by about 0.3 e at most, in perchlorates, where our DFT code's match a calculation with all the electrons."}, "notes": ["A Bader charge is not an oxidation state: in a salt it's usually smaller, and in an alloy it also counts how the atoms share the space.", "Our own script averages the atoms' charges, and gives any maximum of the density on a bond between two like atoms of a non-metal or metalloid to those atoms.", "The values leave out spin–orbit coupling.", "The remaining notes are on the crystal's structure and ground state.", "r²SCAN+rVV10 puts Cu's and Ag's filled d levels too high, so such a compound's gap is typically 1 to 2 eV too narrow, and can close.", "With spin–orbit coupling a gap in r²SCAN+rVV10 is usually too narrow, so it needn't be nearer the real one than the gap without."], "caution": "The crystal's structure or ground state is in some doubt; see the notes after the results.", "values": {"mean_charges_e": {"Ag": 0.62, "Pb": 1.32, "Cl": -0.65}, "mean_basin_volumes_Å3": {"Ag": 19.8, "Pb": 24.0, "Cl": 30.3}}, "structure": {"cell": {"a": 12.578, "b": 4.123, "c": 5.687, "beta": 110.53}, "sites": [["Ag", "2a", 0, 0, 0], ["Pb", "2a", 0.317, 0, 0.3645], ["Cl", "2a", 0.3458, 0, 0.8988], ["Cl", "2a", 0.649, 0, 0.1463], ["Cl", "2a", 0.9871, 0, 0.4996]], "relaxed_in": "r²SCAN+rVV10", "starting_structure": "a calculated one from the Alexandria database"}, "ground_state": {"method": "r²SCAN+rVV10", "program": "our DFT code", "energy_above_hull_meV_per_atom": 75, "magnetic_order": "none"}, "notes_on_the_results": {"notes": ["The basins leave out 2% of the cell, where the density is under 0.001 electrons per bohr³.", "The remaining notes are on the crystal's structure and ground state.", "The crystal's relaxation moved far from the starting structure.", "The crystal's relaxation began in space group P1 with 5 atoms in the primitive cell, and ended within 0.03 Å of the higher symmetry of space group Cm.", "Another structure of this formula, one from Alexandria in space group R3c, lies 24 meV per atom below the crystal."]}, "run_times": {"this_property": ["Our DFT code, r²SCAN+rVV10 single point with Bader charges (5 atoms, 315 k-points): 8 s on 16 vCPUs (AMD EPYC)."]}}